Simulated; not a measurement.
{"formula": "AgAuSe2", "space_group": "C2/m", "property": "optical response and colour of a metal", "method": {"name": "r²SCAN", "program": "dft", "known_error": "In our tests on 21 metals, its reflectance near 633 nm missed the measured one by 4 percentage points in the median, but by 19 to 28 in copper, TiN and AuAl₂, and in an earlier test by 38 in VN."}, "notes": ["The spectrum is that of independent particles, without local fields or spin–orbit coupling. The free electrons' damping isn't calculated, but taken as 0.1 eV. The transitions between bands are smeared by 0.1 eV, and their lifetimes, which would smooth peaks and dips, are left out.", "A reflectance is a flat surface's at normal incidence, and the colour is that of its mirror reflection in daylight. They and ε are means over polarisations. The film is free-standing and has that mean ε, and the sunlight is AM1.5G. The sphere is far smaller than the wavelength, and a value for a range is a mean over photon energy.", "r²SCAN puts the filled d bands of Ag and Au too high, so any transitions from them begin too low, in a true metal by some tenths of an eV.", "The lowest plasmon is taken as the first energy at which ε₁ rises through zero with an ε₂ under 2, or under 5 if that zero is sharp. The strongest peak of energy loss can lie far higher. Over 8 eV ε₁ often grazes zero, so the plasmon can be many eV wide, and another zero could have counted. Its energy hasn't been tested against measurement.", "The remaining notes are on the crystal's structure and ground state.", "r²SCAN puts Cu's and Ag's filled d levels too high, so such a compound's gap is typically 0.6 to 1.1 eV too narrow, and can close."], "structure": {"cell": {"a": 8.01, "b": 3.721, "c": 6.772, "beta": 113.12}, "sites": [["Ag", "2a", 0, 0, 0], ["Au", "2d", 0, 0.5, 0.5], ["Se", "4i", 0.167, 0, 0.7467]], "relaxed_in": "r²SCAN", "starting_structure": "a calculated one from the Alexandria database"}, "values": {"unscreened_plasma_energy_of_free_electrons_eV": 1.71, "least_unscreened_plasma_energy_over_polarisations_eV": 0.96, "polarisation_of_plasmon_and_onset": "in the direction in which the crystal conducts best", "lowest_plasmon_eV": 8.76, "interband_onset_eV": 0.72, "reflectance_percent": {"450 nm": 42, "550 nm": 44, "633 nm": 47, "650 nm": 48}, "permittivity_at_633_nm": {"ε1": 0.6, "ε2": 17}, "interband_ε2": {"0.5 eV": 0.0, "0.75 eV": 0.65, "1 eV": 9.4, "1.25 eV": 20, "1.5 eV": 28, "2 eV": 17, "3 eV": 6.4, "5 eV": 9.9}, "colour_CIELAB": {"L*": 72, "a*": 2, "b*": 3, "C*": 4}, "sunlight_absorbed_by_an_opaque_piece_percent": 56, "daylight_through_a_10_nm_film_percent": 35, "width_of_hyperbolic_range_eV": 0.0, "absorption_of_a_small_sphere_in_water_um2_per_um3": {"400 to 700 nm": 17, "700 to 1350 nm": 2.7}, "mean_interband_ε2_from_800_to_2500_nm": 11}, "ground_state": {"method": "r²SCAN", "program": "dft", "energy_above_hull_meV_per_atom": 0, "magnetic_order": "none"}, "notes_on_the_results": {"notes": ["The free electrons' plasma energy is 1.71 eV (2.1 at 47° from c, 1.9 along b and 1.0 at 24° from a). The plasmon is given for light polarised in the direction in which the crystal conducts best. That polarisation's ε₁ first rises through zero at 0.40 eV, but with an ε₂ of 6.0 that is too damped to count as a plasmon. The lowest zero that is sharp, or has little loss, is the plasmon at 8.76 eV.", "Up to 8 eV, the mean ε₂ of the transitions between bands has local peaks of 29 at 1.5 eV and 9.8 at 4.9 eV. For light polarised in the direction in which the crystal conducts best, the ε₂ of the transitions between bands first reaches 1 at 0.72 eV. A clear window, in which it stays under 1 just above the plasmon, is looked for only where the plasmon lies under 5 eV.", "At 633 nm, by axis, ε is −7.1 + 28i along b, 0.94 + 15i at 46° from a and 7.9 + 8.4i at 23° from c. Depending on the polarisation, the reflectance runs from 28 to 64%, a contrast of 36 points.", "Between 0.5 and 5 eV, a small sphere of it in water absorbs with its most prominent peak at 3.12 eV, where its cross-section for each volume is 35 μm² per μm³ and ε is −1.6 + 3.9i for the polarisation that absorbs most. The sphere's plasmon needs ε₁ near −3.5 and a small ε₂.", "From 1.67 eV to 3.36 eV, ε₁ is negative for one polarisation and positive for another, and that is the widest of several such stretches. But to count as hyperbolic it has to be larger in size than ε₂ in both, and no such range is 0.05 eV wide. Within that stretch it comes nearest at 2.68 eV, where ε is −7.0 + 7.7i along b and 5.9 + 2.5i at 20° from a."]}, "run_times": {"this_property": ["r²SCAN single point with independent-particle optics (4 atoms, 720 k-points, 27 empty bands, k·p interpolation between the k-points): 32 min on 4 vCPUs (AMD EPYC)."]}}